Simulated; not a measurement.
{"formula": "ZrV", "space_group": "P4/nmm", "property": "altermagnetism and spin splitting", "method": {"name": "r²SCAN", "program": "dft", "known_error": "Its classing of a given order agreed with a second analysis for all 137 antiferromagnets in our tests, so it is as sure as the calculated order and structure."}, "notes": ["In the calculated order, spins are opposed in all of the V–V pairs at 2.66 Å and in none at 3.34 Å. The real crystal's pattern can be another.", "The remaining notes are on the crystal's structure and ground state.", "r²SCAN can give a metal moments that are too large, or that the real one lacks, and can choose the wrong order.", "r²SCAN's large moments on V made several metals' volumes over 5% too large in our tests."], "values": {"is_altermagnet": false, "largest_spin_moment_within_a_sphere_μB": 1.88}, "structure": {"origin_choice": 2, "cell": {"a": 3.341, "c": 6.873}, "sites": [["Zr", "2c", 0.25, 0.25, 0.1541], ["V", "2c", 0.25, 0.25, 0.5894]], "relaxed_in": "r²SCAN", "starting_structure": "a calculated one from the Open Quantum Materials Database"}, "ground_state": {"method": "r²SCAN", "program": "dft", "energy_above_hull_meV_per_atom": 70, "magnetic_order": "antiferromagnetic"}, "notes_on_the_results": {"notes": ["It isn't an altermagnet, since an inversion takes one spin's atoms to the other's, which makes the two spins' bands the same at every k-point. None of the orders that were searched is one."]}}